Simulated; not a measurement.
{"formula": "VFeCoGe", "space_group": "F-43m", "property": "orbital make-up of the electronic states", "method": {"name": "r²SCAN, with Löwdin's projections of the states", "program": "our DFT code", "known_error": "In our tests on 61 crystals, our DFT code and VASP agreed within 0.05 eV on a centre and 1 point on a share nine times in ten, but another choice of orbitals often changes a share by 10 to 60% of itself, and typically moves a centre by 0.1 eV, or by 0.3 for an early metal's d and 0.7 for a metal's p."}, "notes": ["Our DFT code projects the states on free atoms' orbitals, made orthogonal by Löwdin's method, and our own script averages over energy, so counts and shares are approximate.", "A shell's centre is the mean energy of the middle 80% of its filled states, over all its element's atoms, and its marks are the means around their 10% and 90% points. Its count includes its share of the bonds, so a formally empty shell has one too.", "Energies are from the Fermi level, and states are counted down to −12 eV, or −17 for V 3d, Ge 4s and Ge 4p. A shell may have gaps between its marks, so its centre is a mean and needn't be a level. Weight in a distant band can pull a mark far out, and the centre too.", "Densities of states are of both spins, and are converged to about 5%, except beside narrow peaks and in dips. Those at the Fermi level are averaged over about 0.1 eV, so beside a steep edge they take in its tail.", "The rest of the states lies in shells that aren't named, such as most elements' outer s, or in no orbital, as between the atoms. Most metals' empty p shells aren't projected on, so their neighbours' counts and shares take in part of that weight.", "The remaining notes are on the crystal's structure and ground state.", "r²SCAN puts the magnetic metals Cr, Fe and Co too low in energy beside many of their compounds, so one that has been made can seem unstable, most of all where that element is among its competing phases.", "r²SCAN can give a metal moments that are too large, or that the real one lacks, and can choose the wrong order."], "values": {"filled_shells": {"V 3d": {"electrons_per_atom": 3.9, "centre_eV": -2.62, "lower_mark_eV": -5.2, "upper_mark_eV": -0.8}, "Fe 3d": {"electrons_per_atom": 7.0, "centre_eV": -1.95, "lower_mark_eV": -4.2, "upper_mark_eV": -0.6}, "Co 3d": {"electrons_per_atom": 7.9, "centre_eV": -2.36, "lower_mark_eV": -4.4, "upper_mark_eV": -0.7}, "Ge 4s": {"electrons_per_atom": 1.4, "centre_eV": -10.39, "lower_mark_eV": -11.5, "upper_mark_eV": -6.7}, "Ge 4p": {"electrons_per_atom": 3.3, "centre_eV": -4.74, "lower_mark_eV": -6.6, "upper_mark_eV": -1.9}}, "states_at_the_fermi_level_per_eV_per_atom": 0.3, "mean_states_per_eV_per_atom_in_ranges_from_the_fermi_level": {"−1.5 to 0 eV": 1.02, "−0.3 to 0 eV": 0.46, "0 to 0.3 eV": 0.23, "0 to 1.5 eV": 0.99}, "shares_at_the_fermi_level_percent": {"V 3d": 45, "Fe 3d": 24, "Co 3d": 19, "Ge 4p": 6, "the rest": 5}, "states_at_the_fermi_level_per_eV_per_atom_of_its_element": {"V 3d": 0.53, "Fe 3d": 0.29, "Co 3d": 0.23, "Ge 4s": 0.004, "Ge 4p": 0.075}}, "structure": {"cell": {"a": 5.714}, "sites": [["V", "4a", 0, 0, 0], ["Fe", "4c", 0.25, 0.25, 0.25], ["Co", "4d", 0.75, 0.75, 0.75], ["Ge", "4b", 0.5, 0.5, 0.5]], "relaxed_in": "r²SCAN", "starting_structure": "a calculated one from the Materials Project"}, "ground_state": {"method": "r²SCAN", "program": "our DFT code", "energy_above_hull_meV_per_atom": 112, "magnetic_order": "ferromagnetic"}, "notes_on_the_results": {"notes": ["Within 1.5 eV of the Fermi level the density of states, per eV and atom and averaged over about 0.1 eV, is highest (1.94) at +1.40 eV. Within 1.5 eV of the Fermi level it is lowest (0.22) at +0.20 eV."]}, "run_times": {"this_property": ["Our DFT code, r²SCAN single point with density of states (4 atoms, 11×11×11 k-mesh, 20×20×20 k-mesh for the density of states, spin-polarised): 52 s on 4 vCPUs (AMD EPYC)."]}}